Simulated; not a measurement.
{"formula": "Ba2GeO4", "space_group": "P2_1/c", "property": "point defect", "of": {"defect": "Al on Ge's site"}, "method": {"name": "r²SCAN supercell at one k-point, searched from several starting structures in PBEsol, relaxed in VASP, given its energies by single points in our DFT code, corrected for its size, and set against HSE06's band edges", "program": "VASP 6.6.1 for the supercells' structures, with our DFT code for their energies, our DFT code for the band edges and the permittivity, and pydefect 0.10.1 for the correction", "known_error": "Twenty-four acceptors' levels were 0.26 eV from measured ones on average, and mostly too deep; formation energies were 0.5 eV off for Schottky and Frenkel pairs, nearly all in halides, and a like calculation of neutral oxygen vacancies was 0.8 eV off. All those tests but the oxygen vacancies' had VASP's energies for the supercells, and not our DFT code's. The cells weren't relaxed again in our DFT code, which would usually change the energies only slightly. A capture's relaxation and emission peak are more sensitive to that."}, "notes": ["Charges from +1 to −1 were calculated, in a supercell of 56 atoms whose images lie 9.7 Å apart. There, at one mean-value k-point, away from Γ, VASP relaxed eleven defect structures with PBEsol, and then, with r²SCAN, the best at each charge that the defect held. A relaxation stops, often at its first step in the second functional, once it is predicted to gain under 4 meV more in the first or 8 meV in the second, and that gain is counted. One that runs out of steps may have up to 50 meV left. The size correction (after Kumagai and Oba) uses a static permittivity of 13 to 21 by axis.", "Each charge's spin was chosen at a k-point that splits degenerate levels, and in PBEsol unless another came close there, so a higher one may be the true one. Only the nearest neighbours are listed, so longer bonds may be left out. HSE06 often makes so wide a gap too narrow, by a few tenths of an eV or, in the widest, by over 2 eV, so levels may lie further from one edge or both than is given, and one just inside the true gap may be missed. The edges' error also passes into the formation energies of charged states, and of those with a shallow or localised carrier.", "The remaining notes are on the crystal's structure and ground state.", "The gap in r²SCAN is typically 20 to 30% too narrow, by our tests."], "caution": "Some of these results are doubtful; see the notes after them.", "structure": {"cell": {"a": 6.01, "b": 7.61, "c": 11.832, "beta": 118.13}, "sites": [["Ba", "4e", 0.0355, -0.0012, 0.3028], ["Ba", "4e", 0.3192, 0.658, 0.5793], ["Ge", "4e", 0.336, 0.2209, 0.5805], ["O", "4e", 0.1459, 0.1805, 0.1399], ["O", "4e", 0.231, 0.1826, 0.9269], ["O", "4e", 0.299, 0.5074, 0.073], ["O", "4e", 0.3457, 0.7222, 0.3249]], "relaxed_in": "r²SCAN", "starting_structure": "a calculated one from the Alexandria database"}, "values": {"host_band_gap_eV": 5.83, "stable_charges": [0, -1], "further_charges_may_be_stable": true, "transition_levels": [{"charges": "0/-1", "above_valence_band_eV": 1.4, "below_conduction_band_eV": 4.42}], "formation_energy_with_fermi_level_at_valence_band_top_eV": {"0": 1.09, "-1": 2.49}, "formation_energy_with_fermi_level_in_mid_gap_eV": -0.42, "growth_for_these_energies": {"favours_the_defect": "most", "chemical_potentials_from_elements_at_0_K_eV": {"Al": -7.19, "Ge": -5.47}, "in_equilibrium_with": ["O₂ gas at 1000 K and 1 bar", "solid Ba₄Al₂O₇ from the Materials Project"]}, "unpaired_electrons": {"0": 1, "-1": 0}, "capture_of_a_carrier": {"charge_before": 0, "captures": "electron", "zero_phonon_line_eV": 4.42, "relaxation_energy_eV": 1.05, "mean_phonon_energy_meV": 46, "huang_rhys_factor": 22.8, "classical_barrier_to_nonradiative_capture_eV": 2.71, "emission_peak_if_radiative_eV": 3.37, "emission_width_at_300_K_eV": 0.61}}, "ground_state": {"method": "r²SCAN", "program": "our DFT code", "energy_above_hull_meV_per_atom": 0, "magnetic_order": "none"}, "notes_on_the_results": {"notes": ["Aligned by the mean electrostatic potential, HSE06's valence-band top lies 0.78 eV below r²SCAN's, and its conduction-band bottom 0.21 eV above r²SCAN's, whose gap is 4.83 eV with the supercell's settings. Unless it is said below, a deep level stays put while those edges move, so its depth changes by that edge's shift.", "The formation energies and levels are from single points in our DFT code with r²SCAN, at the same k-point, on the structures that VASP relaxed: the perfect cell's and the defect's at charges of +1, 0 and −1. The elements' energies are our DFT code's too, as the chemical potentials are. The structures, the spins, the orbitals that decide which states count and the relaxation that follows a capture are VASP's. So are r²SCAN's own gap and band edges above, and the energy by which the perfect crystal traps a carrier, which therefore compares only roughly with the energies here.", "At a charge of −1, it has 4 O at 1.75 to 1.78 Å, where Ge had 4 O at 1.75 to 1.78 Å. At a charge of 0, with one unpaired electron and 56% of the atoms' spin on one O, it has 4 O at 1.74 to 1.78 Å, where Ge had 4 O at 1.75 to 1.78 Å. At a charge of +1, with two unpaired electrons and 83% of the atoms' spin on four O, it has 4 O at 1.71 to 1.77 Å, where Ge had 4 O at 1.75 to 1.78 Å.", "At a charge of 0 the defect can capture an electron from the conduction-band bottom, which frees 4.42 eV. The atoms then move, by 3.5 amu^½ Å in mass-weighted distance, and give 1.05 eV to phonons, so the emission peaks at 3.37 eV. Of that relaxation, 0.42 eV is the correction for the cell's size, mostly for the ions' polarisation beyond it. The motion and its forces are only those within the cell. By the forces that set off that motion, the phonons' mean energy is 46 meV, and so the Huang–Rhys factor is 23. That makes the band 0.52 eV wide at half its height in the cold, and 0.61 eV at 300 K. The two states' parabolas cross 2.7 eV up, which is the classical barrier to capture without light. Any error in HSE06's gap passes into these energies. Stiff modes rule the phonons' mean energy, so the Huang–Rhys factor is a lower bound. The electron is taken from its band's edge, though by this method it first traps itself in this crystal, by 0.62 eV, which would lower the zero-phonon line by as much. In our tests in GaN, this method's emission peaks were 0.15 to 0.9 eV too low.", "At a charge of +1, but for the move of the valence-band top to HSE06's, holes are bound hardly more deeply than in the perfect crystal, if at all, and may lie on the host. So that charge isn't counted. Whether a charge more positive than 0 is stable isn't known, since that turns on an energy that this method can't give.", "These numbers aren't settled, and are only for information. With the Fermi level at the valence-band top, the formation energy came out at 0.25 eV at a charge of +1. Counted from the valence-band top, the runs put the level (+1/0) at 0.83 eV.", "O₂ is taken as no richer than at 1000 K and 1 bar, and all else is at 0 K. With the Fermi level less than 3.33 eV below the conduction-band bottom its energy is below zero, so it would form until it had pushed the Fermi level back."]}, "run_times": {"this_property": ["Our DFT code, r²SCAN single point (28 atoms, 24 k-points): 15 s on 4 vCPUs (AMD EPYC).", "Our DFT code, HSE06 single point with band energies (28 atoms, 12 k-points, bands at 1 k-point): 2.2 min on 16 vCPUs (AMD EPYC).", "Our DFT code, r²SCAN single point with band energies (28 atoms, 40 k-points, bands at 4 k-points): 11 s on 16 vCPUs (AMD EPYC).", "Our DFT code, r²SCAN DFPT Γ-point phonons, permittivity and Born charges with their ground state (28 atoms, 24 k-points, further k-points of its own for the field's response): 2.0 min on 16 vCPUs (AMD EPYC).", "pydefect, finite-size charge corrections, 12 runs: 2 s each on 4 vCPUs (Intel Xeon), summing to 24 s.", "Our DFT code, r²SCAN single point, 4 runs (56 atoms, 1 k-point): from 13 s to 72 s (spin-polarised, charged cell) on 4 vCPUs (Intel Xeon), summing to 2.6 min.", "Its runs, timed or not, include those on the perfect crystal, and any on an element, but not those behind its hull of competing phases."]}}